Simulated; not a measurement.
{"formula": "C10H15N5O2", "space_group": "P-1", "property": "relaxed structure and formation energy", "method": {"name": "r²SCAN+rVV10", "program": "dft", "known_error": "On molecular and organic crystals with hydrogen in our tests, none with a Hubbard U, it put 14 formation energies 0.1 eV per atom below their measured enthalpies, and made volumes 5% too small, on average. Its competing phases and elements may have used any of our builds. Put on one zero, their energies agreed within 0.13 meV per atom in nine of ten, but about one magnetic run in fifty ended in another state."}, "notes": ["The hull is built from a list of measured and predicted phases of these elements, in the same method. Most of those were relaxed by a learned potential and then loosely by DFT, which in a few left the potential's cell as it was.", "The formation energy leaves out zero-point energy, which matters with so much hydrogen, and in our tests those of compounds rich in N–H bonds lay 0.06 to 0.19 eV per atom below their measured enthalpies.", "The cohesive energy is relative to free atoms, and not to free molecules.", "An organic compound can lie far above the hull and still keep, since its bonds change only over high barriers.", "The groups are judged by their atoms' distances, and leave out bonds to metals.", "A label such as C1 counts that element's sites, in the structure's order.", "The formation energy is relative to graphite, H₂ molecules, O₂ molecules and N₂ molecules.", "Our list of phases has no other structure of this formula, so none was compared.", "In a crystal of molecules, the gap in r²SCAN+rVV10 was typically 35 to 45% narrower than by G₀W₀ in our tests."], "structure": {"cell": {"a": 7.683, "b": 8.535, "c": 9.287, "alpha": 69.67, "beta": 72.64, "gamma": 85.24}, "sites": [["C", "2i", -0.0181, 0.221, 0.3182], ["C", "2i", 0.0874, 0.3214, 0.1472], ["C", "2i", 0.1662, 0.3678, 0.6159], ["C", "2i", 0.1674, 0.1889, 0.7234], ["C", "2i", 0.2347, 0.0467, 0.9702], ["C", "2i", 0.2834, 0.0766, 0.0999], ["C", "2i", 0.2804, 0.2586, 0.091], ["C", "2i", 0.3158, 0.7674, 0.2541], ["C", "2i", 0.3237, 0.9504, 0.2232], ["C", "2i", 0.4267, 0.1459, 0.31], ["H", "2i", 0.0469, 0.9063, 0.671], ["H", "2i", 0.0135, 0.3171, 0.0648], ["H", "2i", 0.0561, 0.2135, 0.4042], ["H", "2i", 0.0338, 0.1269, 0.7677], ["H", "2i", 0.0611, 0.4366, 0.6763], ["H", "2i", 0.1485, 0.7213, 0.6467], ["H", "2i", 0.1009, 0.4529, 0.1334], ["H", "2i", 0.1379, 0.3733, 0.5058], ["H", "2i", 0.2067, 0.7092, 0.3642], ["H", "2i", 0.2657, 0.1144, 0.6642], ["H", "2i", 0.2905, 0.7408, 0.1562], ["H", "2i", 0.2978, 0.43, 0.5832], ["H", "2i", 0.3472, 0.3395, 0.9696], ["H", "2i", 0.4116, 0.8957, 0.4318], ["H", "2i", 0.4429, 0.7104, 0.2747], ["O", "2i", 0.2116, 0.9136, 0.956], ["O", "2i", 0.2184, 0.1945, 0.8586], ["N", "2i", 0.381, 0.9868, 0.336], ["N", "2i", 0.3892, 0.272, 0.1912], ["N", "2i", 0.4517, 0.4151, 0.1915], ["N", "2i", 0.4744, 0.6267, 0.6934], ["N", "2i", 0.4874, 0.7945, 0.615]], "relaxed_in": "r²SCAN+rVV10", "before_relaxation": {"source": "a measured one from the Crystallography Open Database", "space_group": "P-1", "cell": {"a": 8.05, "b": 8.616, "c": 9.665, "alpha": 69.74, "beta": 75.79, "gamma": 87.43}, "sites": [["C", "2i", 0.0121, 0.2404, 0.286], ["C", "2i", 0.1201, 0.3247, 0.1267], ["C", "2i", 0.1757, 0.3407, 0.6374], ["C", "2i", 0.1833, 0.1674, 0.7403], ["C", "2i", 0.2454, 0.0358, 0.9832], ["C", "2i", 0.291, 0.0717, 0.1086], ["C", "2i", 0.2969, 0.2544, 0.0916], ["C", "2i", 0.3115, 0.7664, 0.2645], ["C", "2i", 0.3243, 0.9499, 0.2301], ["C", "2i", 0.4279, 0.1465, 0.314], ["H", "2i", 0.0004, 0.8759, 0.695], ["H", "2i", 0.058, 0.3166, 0.0551], ["H", "2i", 0.0669, 0.2567, 0.3579], ["H", "2i", 0.0712, 0.1111, 0.7741], ["H", "2i", 0.0935, 0.3983, 0.6899], ["H", "2i", 0.099, 0.713, 0.7037], ["H", "2i", 0.1352, 0.4413, 0.1104], ["H", "2i", 0.1421, 0.3398, 0.549], ["H", "2i", 0.2355, 0.7149, 0.3628], ["H", "2i", 0.2638, 0.1069, 0.6879], ["H", "2i", 0.2678, 0.7449, 0.1887], ["H", "2i", 0.2866, 0.3958, 0.607], ["H", "2i", 0.3578, 0.3185, 0.9871], ["H", "2i", 0.3817, 0.9124, 0.4256], ["H", "2i", 0.4231, 0.722, 0.264], ["O", "2i", 0.2143, 0.9023, 0.9792], ["O", "2i", 0.2386, 0.1773, 0.8688], ["N", "2i", 0.379, 0.9886, 0.3407], ["N", "2i", 0.3968, 0.2684, 0.196], ["N", "2i", 0.4616, 0.4124, 0.1947], ["N", "2i", 0.4709, 0.628, 0.6904], ["N", "2i", 0.489, 0.7938, 0.6116]]}}, "values": {"formation_energy_eV_per_atom": -0.164, "energy_above_hull_meV_per_atom": 224, "cohesive_energy_eV_per_atom": 4.6, "band_gap_eV": 3.11, "gap_is_direct": false, "least_direct_gap_eV": 3.15, "density_g_per_cm3": 1.45, "volume_Å3_per_atom": 8.52, "magnetic_order": "none", "covalent_groups_of_non_metals_per_formula_unit": {"C10H15N5O2": 1}, "dimensions_of_bonding": 0, "is_polar": false, "nearest_neighbours_Å": {"H–N": 1.03, "C–H": 1.08, "C–O": 1.22, "N–N": 1.29, "C–N": 1.33, "C–C": 1.37}, "neighbours": {"C1, C3 and C8": "3 H at 1.08 to 1.10 Å and 1 C at 1.49 to 1.52 Å", "C2": "2 H at 1.09 and 1.10 Å (107° apart) and 2 C at 1.52 and 1.54 Å (C–C–C 114°)", "C4": "2 H at 1.09 Å (108° apart), 1 O at 1.44 Å and 1 C at 1.51 Å (O–C–C 106°)", "C5": "2 O at 1.22 and 1.35 Å and 1 C at 1.47 Å", "C6": "3 C (1 at 1.37, 1 at 1.47 and 1 at 1.53 Å)", "C7": "1 H at 1.09 Å, 1 N at 1.46 Å and 2 C at 1.53 and 1.54 Å", "C9": "2 C at 1.37 and 1.49 Å and 1 N at 1.38 Å", "C10": "3 N (2 at 1.33 and 1 at 1.35 Å)", "H1, H2, H3, H4, H5, H6, H7, H8, H9, H10, H11, H12, H13 and H15": "1 C at 1.08 to 1.10 Å", "H14": "1 N at 1.03 Å, facing 1 N at 1.86 Å (N–H···N 161°)", "O1": "1 C at 1.22 Å", "O2": "2 C at 1.35 and 1.44 Å (117° apart)", "N1": "1 H at 1.03 Å and 2 C at 1.35 and 1.38 Å (C–N–C 120°)", "N2": "2 C at 1.33 and 1.46 Å and 1 N at 1.35 Å", "N3 and N4": "2 N at 1.29 to 1.36 Å (106 to 111° apart)", "N5": "1 C at 1.33 Å and 1 N at 1.36 Å (C–N–N 105°)"}, "lowest_mixture_of_other_formulas": [{"formula": "NH3", "space_group": "P2_13", "share_of_atoms": 0.375, "formation_energy_eV_per_atom": -0.365, "structure_is_from": "the Materials Project"}, {"formula": "NH4CH2O2N", "space_group": "Ibam", "share_of_atoms": 0.344, "formation_energy_eV_per_atom": -0.731, "structure_is_from": "the Materials Project"}, {"formula": "C", "share_of_atoms": 0.281}], "energy_above_that_mixture_meV_per_atom": 224}, "measured": ["Measured at an unlisted temperature: a = 8.050 Å, b = 8.616 Å, c = 9.665 Å, α = 69.74°, β = 75.79° and γ = 87.43° (Wang et al., Zeitschrift für Kristallographie - New Crystal Structures, 2023; COD 8107355). The relaxed volume is 10.5% smaller. In the measured cell, the relaxed fractional coordinates put the farthest atom 0.58 Å from its measured place."], "notes_on_the_results": {"notes": ["DFT reaches this structure both by itself and after a learned potential has taken the relaxation's first steps. No distortion of lower symmetry was looked for, except any that an order of spins or orbitals brings, so the crystal may be unstable against one.", "Its volume ends 11% smaller than in the measured structure from which it began. The calculation leaves out thermal and zero-point expansion.", "The strongest bonds, judged by their lengths, form separate C₁₀H₁₅O₂N₅ groups, and the shortest contact between those is H–N at 1.86 Å. Between atoms other than H it is N–N at 2.86 Å.", "No moments survive from a start with parallel spins.", "The band gap is indirect, from Γ to the zone-boundary point k = (0, 0, 0.5). The least direct gap lies at Γ. Here k is in the reciprocal axes of the conventional cell."]}, "run_times": {"relaxation_and_ground_state": ["The learned potential PET-MAD, first guess at the structure, which DFT may not use (64 atoms): 32 s on 4 vCPUs (Intel Xeon).", "r²SCAN+rVV10 single point, 2 runs (64 atoms, 18 k-points, spin-polarised): 18 to 20 s each on 16 vCPUs (Intel Xeon).", "r²SCAN+rVV10 relaxation, 5 runs (64 atoms): from 8 s (18 k-points, 2 steps) to 70 s (18 k-points, 15 steps) on 16 vCPUs, summing to 2.2 min.", "r²SCAN+rVV10 single point with band energies, 2 runs (64 atoms, 18 k-points): 18 s (bands at 14 k-points) and 32 s (bands at 84 k-points) on 16 vCPUs (Intel Xeon).", "Together these used 61 vCPU-minutes."]}}